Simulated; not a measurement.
{"material": "amorphous Sb₅₂Te₄₈", "family": "selector and phase-change alloys", "design": {"base": "Te", "second": "Sb", "second_percent": 52, "third": null, "third_percent": 0, "fourth": null, "fourth_percent": 0}, "nominal_atomic_percent": {"Sb": 52.0, "Te": 48.0}, "method": "One cell of this glass, which learned potentials quenched from the melt and DFT then relaxed. One cell's values scatter about the glass's. The melts were cooled under a load, which was chosen to bring six trial glasses near their measured densities. So fast a quench leaves more disorder than a real glass has, and the composition may really crystallise or unmix. VASP then calculated the cells in r²SCAN+rVV10 at one k-point, without spin. A cell counts as relaxed if no force is over 0.15 eV/Å. A learned potential proposes how the ions follow a strain or a field, and directions in which it slides are pinned. That can leave one cell's modulus a fifth too high. The moduli are Voigt's averages, an upper bound. Neighbours are counted within 0.4 Å of the sum of their covalent radii but not across four-membered rings, and their means are over the atoms. The mean bond length averages each kind of bond's median. The formation energy is from the elements' crystals and molecules, whose runs had their own cutoff and k-meshes, with no correction. The electrons' responses are plain r²SCAN's. The spectrum is of independent electrons on a finer mesh, with the empty bands raised by HSE06's shift. Tauc's line is fitted where α is 100,000 to 400,000 per cm. The index is at 1550 nm, from that spectrum alone. The index leaves out the defects' absorption, below the Tauc gap or under 0.25 eV in r²SCAN. A nearly gapless cell's index can be a fifth from the others'.", "check_against_measurements": {"summary": "Against measurements on chalcogenide films and glasses, this method's mean error, and its root-mean-square error in a change, were: density 3% low and 4% (32 cases, and 1 with no value); Young's modulus 14% low and 20% (32 cases); index 7% high and 11% (18 cases); dielectric constant κ 4% high and 24% (8 cases, and 2 with no value); Tauc gap 22% low and 29% (27 cases). Over amorphous materials of all sorts, they were 1% high and 2% for 50 bond lengths, and 1% high and 13% for 53 coordination numbers. Between like materials the Tauc gap did no better than predicting no change. There were too few cases to judge dielectric constant κ. No formation energy or thermal conductivity was compared.", "properties": {"density": {"bar": "met", "least_change_taken_as_resolved": "10%"}, "Young's modulus": {"bar": "missed, with an error in a change of 20%, against a bar of 13% and 44% for predicting no change", "least_change_taken_as_resolved": "22%"}, "refractive index": {"bar": "missed, with an error in a change of 11%, against a bar of 3.5% and 22% for predicting no change", "least_change_taken_as_resolved": "13%"}, "mean bond length": {"bar": "missed, with an error in a change of 2.7% among films, against a bar of 2% and 22% for predicting no change", "least_change_taken_as_resolved": "4%"}, "mean coordination number": {"bar": "missed, with an error in a change of 13% (15% among films), against a bar of 10% and 69% for predicting no change", "least_change_taken_as_resolved": "17%"}}, "failed": {"Tauc gap, between like materials": "an error in a change of 29%, against a bar of 9% and 24% for predicting no change"}}, "atoms_in_the_cell": {"Sb": 52, "Te": 48}, "density_g_per_cm3": 5.971, "youngs_modulus_gpa": 24.916, "mean_coordination": 2.76, "mean_bond_length_angstrom": 2.912, "formation_energy_ev_per_atom": 0.024, "bulk_modulus_gpa": 18.779, "shear_modulus_gpa": 9.741, "failures": [], "structure_from_the_learned_potential": {"cubic_cell_side_angstrom": 14.902, "positions_angstrom": {"Sb": [[10.054, 5.7, 0.156], [13.508, 6.127, 0.551], [8.178, 10.828, 7.805], [11.446, 1.691, 4.847], [8.67, 9.408, 3.5], [14.887, 7.122, 9.325], [8.996, 0.121, 3.317], [0.797, 1.927, 3.553], [2.312, 8.211, 0.963], [6.942, 14.679, 7.201], [2.901, 7.467, 11.389], [4.421, 8.047, 7.393], [4.944, 1.363, 3.642], [13.023, 1.11, 8.987], [0.068, 7.461, 13.14], [14.336, 10.038, 0.192], [10.308, 11.649, 14.602], [2.099, 7.45, 5.759], [7.299, 1.791, 0.029], [0.859, 12.003, 6.647], [5.649, 3.582, 7.129], [11.341, 0.426, 14.263], [3.45, 13.099, 3.478], [0.919, 11.355, 11.537], [4.81, 13.368, 13.684], [12.063, 12.113, 7.271], [12.098, 4.14, 3.458], [13.996, 1.56, 6.269], [2.877, 9.788, 13.116], [5.955, 5.268, 14.152], [11.622, 9.339, 0.793], [7.118, 4.91, 10.431], [14.789, 12.651, 13.906], [3.096, 1.396, 0.089], [12.525, 6.361, 7.698], [11.1, 7.777, 13.35], [12.788, 9.288, 4.068], [4.334, 13.663, 7.995], [9.908, 3.197, 6.762], [14.34, 3.397, 14.634], [9.892, 13.863, 10.103], [14.3, 11.399, 2.776], [0.957, 1.1, 13.071], [7.918, 4.418, 3.422], [1.674, 3.445, 11.445], [7.452, 1.955, 5.007], [6.292, 0.919, 11.101], [8.475, 6.611, 8.432], [6.769, 9.184, 14.359], [10.69, 11.276, 4.385], [3.756, 5.715, 4.07], [6.056, 10.741, 3.782]], "Te": [[7.763, 7.003, 1.201], [4.364, 1.469, 9.037], [11.731, 3.873, 8.937], [5.845, 7.193, 12.028], [10.363, 14.649, 7.392], [4.997, 10.711, 6.433], [14.123, 5.192, 11.362], [10.499, 11.078, 9.651], [10.838, 7.453, 9.745], [1.404, 14.444, 2.039], [4.488, 5.216, 9.164], [3.407, 11.836, 0.673], [14.21, 4.473, 5.341], [7.826, 11.275, 1.107], [12.017, 2.771, 12.853], [6.953, 8.79, 9.37], [3.29, 3.149, 5.6], [9.623, 8.967, 6.251], [1.93, 10.675, 4.011], [8.534, 4.263, 13.149], [6.315, 6.049, 5.355], [2.841, 14.139, 11.743], [8.941, 9.459, 12.543], [2.452, 14.458, 6.066], [5.221, 11.046, 12.027], [6.519, 14.52, 1.776], [1.536, 5.386, 7.63], [2.772, 5.921, 14.201], [8.749, 14.646, 13.314], [0.413, 6.716, 2.652], [12.411, 13.245, 12.512], [8.31, 2.263, 9.677], [13.581, 9.434, 11.479], [4.768, 8.143, 2.449], [11.459, 12.99, 2.04], [13.757, 9.598, 6.773], [13.383, 1.713, 1.858], [9.669, 2.39, 1.529], [7.733, 12.875, 5.15], [5.514, 3.604, 1.934], [0.859, 2.004, 9.13], [10.221, 5.597, 5.235], [14.142, 13.078, 9.043], [1.964, 3.64, 1.556], [4.66, 2.973, 12.785], [13.814, 13.486, 5.196], [7.134, 13.146, 9.872], [2.816, 9.493, 9.166]]}}, "structure_relaxed_by_dft": {"cubic_cell_side_angstrom": 15.131, "positions_angstrom": {"Sb": [[10.279, 5.463, 0.157], [13.701, 6.096, 1.083], [8.252, 10.96, 7.92], [11.535, 1.646, 4.883], [8.788, 9.667, 3.536], [15.118, 6.969, 9.56], [9.007, 0.116, 3.456], [0.934, 1.649, 3.287], [2.412, 8.4, 1.285], [6.862, 14.92, 7.24], [3.054, 7.585, 11.517], [4.692, 8.017, 7.582], [5.034, 1.439, 3.599], [13.11, 1.196, 8.915], [15.007, 8.095, 13.474], [14.374, 10.19, 0.228], [10.691, 11.548, 14.935], [2.263, 7.429, 6.066], [7.474, 1.711, 15.05], [0.865, 12.339, 6.705], [5.676, 3.532, 7.351], [11.532, 0.462, 14.458], [3.566, 13.069, 3.165], [0.787, 11.454, 11.542], [4.947, 13.615, 14.071], [12.223, 12.246, 7.469], [12.31, 4.033, 3.273], [14.121, 1.636, 6.199], [2.349, 9.712, 13.305], [6.078, 5.475, 14.489], [11.775, 9.164, 0.963], [7.051, 5.085, 10.621], [14.853, 12.737, 13.931], [3.373, 1.842, 14.951], [12.683, 6.653, 7.956], [11.411, 7.627, 13.715], [12.961, 9.536, 4.232], [4.188, 14.067, 8.212], [10.109, 3.484, 6.64], [14.595, 3.597, 14.948], [10.021, 14.065, 10.198], [14.456, 11.737, 2.917], [1.065, 1.266, 13.298], [7.984, 4.499, 3.375], [1.537, 3.404, 11.278], [7.473, 2.05, 5.061], [6.359, 1.01, 11.265], [8.656, 6.762, 8.703], [6.967, 9.521, 14.604], [10.795, 11.484, 4.538], [3.845, 5.727, 4.279], [6.024, 10.794, 3.853]], "Te": [[8.139, 6.969, 1.268], [4.208, 1.53, 9.359], [11.857, 4.033, 8.869], [5.847, 7.435, 12.354], [10.485, 14.826, 7.5], [5.229, 10.712, 6.542], [14.292, 4.967, 11.454], [10.607, 11.301, 9.851], [10.995, 7.523, 10.09], [1.576, 14.51, 1.704], [4.438, 5.314, 9.278], [3.754, 11.666, 0.632], [14.333, 4.413, 5.316], [8.201, 11.535, 1.151], [12.143, 2.958, 13.296], [7.203, 8.966, 9.653], [3.392, 3.146, 5.722], [9.68, 9.088, 6.367], [1.91, 10.901, 4.1], [8.57, 4.387, 13.301], [6.447, 5.976, 5.484], [2.862, 14.285, 12.16], [9.235, 9.286, 12.86], [2.504, 14.704, 6.082], [6.225, 11.583, 12.547], [6.623, 14.765, 1.798], [1.418, 5.226, 7.692], [2.817, 6.227, 14.669], [8.952, 14.959, 13.402], [0.475, 6.883, 2.962], [12.793, 13.953, 12.425], [8.187, 2.501, 9.707], [13.743, 9.595, 11.364], [4.954, 8.171, 2.728], [11.61, 13.082, 2.127], [14.003, 9.806, 6.878], [13.654, 1.649, 1.811], [9.668, 2.347, 1.576], [7.626, 13.106, 5.242], [5.559, 3.693, 1.932], [0.801, 1.817, 9.046], [10.457, 5.745, 4.954], [14.32, 13.469, 9.024], [2.02, 3.735, 1.542], [4.681, 3.409, 12.855], [13.937, 13.565, 5.184], [7.16, 13.569, 9.882], [3.257, 9.582, 9.483]]}}, "run_times": ["melt and quench on a learned NEP in LAMMPS, and an anneal on PET-MAD-S 1.6, 6 runs (100 atoms): 1,256 to 1,446 s each on 4 vCPUs (AMD EPYC, Intel Xeon).", "r²SCAN+rVV10 relaxation in VASP, 6 runs (100 atoms): 564 to 2,277 s each on 16 vCPUs (AMD EPYC, Intel Xeon).", "r²SCAN response to a field in VASP, with no result, 3 runs: 102 to 160 s each on 16 vCPUs (AMD EPYC).", "r²SCAN+rVV10 elastic constants in VASP, 5 runs (100 atoms): 1,213 to 2,089 s each on 16 vCPUs (AMD EPYC, Intel Xeon).", "HSE06 levels in VASP, 4 runs (100 atoms): 169 to 195 s each on 16 vCPUs (AMD EPYC, Intel Xeon).", "r²SCAN optical spectrum in VASP, 4 runs (100 atoms): 436 to 1,262 s each on 16 vCPUs (AMD EPYC, Intel Xeon).", "r²SCAN response to a field in VASP (100 atoms): 10,196 s on 16 vCPUs (AMD EPYC).", "r²SCAN+rVV10 elastic constants in VASP, with no result: 1,994 s on 16 vCPUs (AMD EPYC)."]}